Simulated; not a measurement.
{"formula": "ZnSc2S4", "space_group": "Fd-3m", "property": "point defect", "of": {"defect": "Zr on Sc's site"}, "method": {"name": "DD-RSH-CAM supercell at one k-point, with the atoms held where r²SCAN left them after a search in PBEsol, and corrected for its size", "program": "VASP 6.6.1, with our DFT code for the band gap and the permittivities, and pydefect 0.10.1 for the correction", "known_error": "Seventeen donors' levels were 0.19 eV from measured ones on average, but the six deeper than 0.1 eV were 0.4 off and the worst 1.7."}, "notes": ["Charges from +1 to −1 were calculated, in a supercell of 56 atoms whose images lie 10.5 Å apart. There, at one mean-value k-point, away from Γ, VASP relaxed seven defect structures with PBEsol, and then, with r²SCAN, the best at each charge that the defect held. A relaxation stops, often at its first step in the second functional, once it is predicted to gain under 4 meV more in the first or 8 meV in the second, and that gain is counted. One that runs out of steps may have up to 50 meV left. The size correction (after Kumagai and Oba) uses a static permittivity of 15.4.", "Only the nearest neighbours are listed, so longer bonds may be left out.", "A shallow level's depth isn't the hybrid's own, since the model takes its mass and permittivity from the study in r²SCAN."], "caution": "Some of these results are doubtful; see the notes after them.", "structure": {"origin_choice": 2, "cell": {"a": 10.491}, "sites": [["Zn", "8a", 0.125, 0.125, 0.125], ["Sc", "16d", 0.5, 0.5, 0.5], ["S", "32e", 0.2545, 0.2545, 0.2545]], "relaxed_in": "r²SCAN", "starting_structure": "a calculated one from the Materials Project"}, "values": {"host_band_gap_eV": 2.03, "stable_charges": [1, 0], "transition_levels": [{"charges": "+1/0", "above_valence_band_eV": 2.01, "below_conduction_band_eV": 0.02, "kind": "shallow donor"}]}, "ground_state": {"method": "r²SCAN", "program": "our DFT code", "energy_above_hull_meV_per_atom": 3, "magnetic_order": "none"}, "notes_on_the_results": {"notes": ["VASP then ran DD-RSH-CAM on two of the defect's structures and on the perfect cell, with the atoms held. Those are the states that were stable in r²SCAN or might become so, with any other spin that lay lowest in PBEsol but that neither of the two could hold, and the hybrid hasn't tested any other charge. The valence-band top is the perfect cell's highest level, moved by r²SCAN's step from its k-point to the true top, and the gap of 2.0 eV is DD-RSH-CAM's by our DFT code. DD-RSH-CAM's share of exact exchange falls from 100% at short range to 15% at long range, which is the inverse of the crystal's electronic permittivity, and is half way between at 0.4 Å.", "As the Fermi level rises through the gap, the defect's charge goes from +1 to 0. (+1/0) is shallow: no deeper state of its electron was found, and a hydrogen-like model with a calculated band mass of 0.32 free-electron masses binds it by roughly 0.018 eV. No negative state was found to be stable in the gap.", "Counting from the valence-band top, the study from r²SCAN's energies, in HSE06's gap of 1.6 eV, has (+1/0) shallow, about 0.018 eV from the conduction-band bottom by a hydrogen-like model.", "At a charge of +1, it has 6 S at 2.57 Å, where Sc had 6 S at 2.58 Å.", "Where Zr has a partly filled d or f shell, its levels are less sure, since its structures and spins come from semilocal functionals, and a hybrid too can misplace such a shell. At a charge of −1 the extra electrons spread widely from each of the search's usual starting structures that settled in PBEsol, whose conduction band lies too low. So two distorted starting structures were relaxed again at a k-point where that band lies 0.83 eV higher. None gave a settled structure with those electrons localised in the gap. A DX centre isn't ruled out.", "The remaining notes are on the crystal's structure and ground state.", "Learned potentials relaxed some other structures of this formula and put them higher, and DFT didn't calculate them, so one may still be lower.", "At its size, the gap in r²SCAN is typically 20 to 40% too narrow, by our tests, and can be under half the real one."]}, "run_times": {"this_property": ["Our DFT code, r²SCAN DFPT permittivity and Born charges with their ground state (14 atoms, 5×5×5 k-mesh, further k-points of its own for the field's response): 22 s on 16 vCPUs (AMD EPYC).", "Our DFT code, RPA@r²SCAN dielectric matrix at one q-point with its ground state (14 atoms, 4 k-points, 1,204 empty bands, 150 eV screening cutoff): 31 s on 16 vCPUs (AMD EPYC).", "Our DFT code, DD-RSH-CAM single point (14 atoms, 4×4×4 k-mesh): 58 s on 16 vCPUs (AMD EPYC).", "Our DFT code, r²SCAN single point (14 atoms, 3×3×3 k-mesh): 7 s on 4 vCPUs (AMD EPYC).", "Our DFT code, HSE06 single point (14 atoms, 4×4×4 k-mesh): 33 s on 16 vCPUs (AMD EPYC).", "Our DFT code, r²SCAN single point with band energies (14 atoms, 4×4×4 k-mesh, bands at 4 k-points): 10 s on 4 vCPUs (AMD EPYC).", "Our DFT code, r²SCAN DFPT Γ-point phonons, permittivity and Born charges with their ground state (14 atoms, 5×5×5 k-mesh, further k-points of its own for the field's response): 49 s on 16 vCPUs (AMD EPYC).", "pydefect, finite-size charge corrections, 7 runs: 2 to 4 s each on 4 vCPUs, summing to 19 s.", "Its runs, timed or not, include those on the perfect crystal, and the semilocal search for the defect's structures."]}}